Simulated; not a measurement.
{"formula": "MgTaNbO6", "space_group": "P2_12_12", "property": "piezoelectric response", "method": {"name": "r²SCAN, from the Berry phases and stresses of strained cells, the Born charges and the vibrations at Γ, at 0 K", "program": "dft", "known_error": "In our tests of r²SCAN on three crystals like wurtzite, d₃₃ was 2 to 20% from the measured one, and a soft crystal's coefficients, or those whose electrons' and atoms' parts largely cancel, can be much further off."}, "notes": ["The coefficients are the independent ones of one domain, in Voigt's notation, with x along a and y in the plane of a and b. e is for a held strain, and d for a free crystal. Both change sign in the inverted crystal.", "The values leave out spin–orbit coupling.", "The remaining notes are on the crystal's structure and ground state.", "In a wide-gap oxide of Ti, V, Nb, Ta, Mo or W, the gap in r²SCAN is typically 0 to 15% below the measured edge of absorption, by our tests."], "caution": "Some of these results are doubtful; see the notes after them.", "structure": {"cell": {"a": 5.034, "b": 14.202, "c": 5.715}, "sites": [["Mg", "2a", 0, 0, 0.0812], ["Mg", "2b", 0, 0.5, 0.5927], ["Ta", "4c", 0.0051, 0.3394, 0.0721], ["Nb", "4c", 0.005, 0.1588, 0.5659], ["O", "4c", 0.1593, 0.079, 0.3634], ["O", "4c", 0.1599, 0.4204, 0.8675], ["O", "4c", 0.1664, 0.7436, 0.375], ["O", "4c", 0.1712, 0.755, 0.8758], ["O", "4c", 0.1785, 0.0959, 0.8529], ["O", "4c", 0.1787, 0.4039, 0.3568]], "relaxed_in": "r²SCAN", "starting_structure": "a guess, made by putting other elements into another crystal's structure, and relaxing or resizing it with learned potentials"}, "values": {"largest_longitudinal_e_C_per_m2": 0.0, "largest_longitudinal_d_pC_per_N": 0.0, "largest_shear_d_pC_per_N": 0.5, "size_of_hydrostatic_d_pC_per_N": 0.0, "largest_longitudinal_g_mV_m_per_N": 0.1, "largest_thickness_coupling_k2_percent": 0.0, "largest_shear_thickness_coupling_k2_percent": 0.0, "largest_clamped_film_e31f_C_per_m2": 0.04, "largest_harvesting_figure_GPa": 0.01, "e_C_per_m2": {"e14": -0.04, "e25": 0.01, "e36": 0.03}, "d_pC_per_N": {"d14": -0.5, "d25": 0.1, "d36": 0.3}, "elastic_constants_GPa": {"C11": 285, "C12": 120, "C13": 85.8, "C22": 239, "C23": 111, "C33": 227, "C44": 75.6, "C55": 85.9, "C66": 100}}, "ground_state": {"method": "r²SCAN", "program": "dft", "energy_above_hull_meV_per_atom": 0, "magnetic_order": "none"}, "notes_on_the_results": {"notes": ["The longitudinal e is largest in size along (x, y, z) = (0.58, 0.58, 0.58), at 0.00 C/m². Of that, −0.02 comes from the electrons with the atoms held, and +0.02 from the atoms' shifts.", "A plate's most nearly longitudinal thickness vibration has a coupling k² of under 0.1%, however the plate is cut. A shear thickness vibration's k² is under 0.1% in any cut.", "In a film that its substrate holds in the plane, the transverse coefficient e₃₁,f, which is the charge on its faces for a stretch in the plane, is up to 0.04 C/m² in size, with the film's normal along a. The harvesting figure e₃₁,f²/ε is under 0.1 GPa.", "In size, the largest longitudinal d is 0.0 pC/N, along (x, y, z) = (0.58, 0.58, 0.58). The largest voltage coefficient g of a plate with electrodes on its faces, which is d over the free crystal's permittivity, both along its normal, is 0.1 mV m/N, along (x, y, z) = (0.50, 0.64, 0.58). The largest shear coefficient of any cut is 0.5 pC/N in size, with the field along a, and the shear in the plane normal to the field. The crystal isn't polar, so an equal pressure on all sides gives no polarisation.", "No total e here reaches 0.1 C/m², and two programs' values can differ by 0.02 C/m², so e and the figures that follow from it are rough."]}, "run_times": {"this_property": ["r²SCAN DFPT Γ-point phonons, permittivity and Born charges with their ground state (36 atoms, 24 k-points, further k-points of its own for the field's response): 3.1 min on 16 vCPUs (Intel Xeon).", "r²SCAN single point with Berry-phase polarisation (36 atoms, 50 k-points): 63 s on 4 vCPUs (Intel Xeon).", "r²SCAN single point with Berry-phase polarisation, 6 runs (36 atoms, 50 k-points): 17 to 41 s each on 16 vCPUs (Intel Xeon), summing to 2.7 min.", "Together these used 96 vCPU-minutes."]}}